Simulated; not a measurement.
{"formula": "YU3P4", "space_group": "Cmmm", "property": "plasma frequency and Fermi velocity", "method": {"name": "r²SCAN", "program": "The DFT code and BoltzTraP2 26.3.1", "known_error": "In our tests on 28 metals, its plasma frequencies missed the measured ones by 13% in the median and were mostly too high, most of all in the magnets Fe and FeSn, at 1.7 and 2.6 times the measured."}, "notes": ["BoltzTraP2 interpolated the bands from 480 irreducible k-points. The sums over the Fermi surface are at 300 K, without spin–orbit coupling. The plasma frequency is Drude's, unscreened. All electrons are taken to have one mean free path λ, which isn't calculated. Correlations that make electrons heavier are left out.", "In reality an actinide's 5f bands are much changed by spin–orbit coupling and by correlation, which are left out, so these figures are only a rough guide wherever those bands reach the Fermi level.", "These are the figures of the magnetic order that is given, and can change much with that order.", "The remaining notes are on the crystal's structure and ground state.", "A partly filled 5f shell has several states in r²SCAN, and a calculation can end in one that is up to 0.1 eV per atom above the lowest, with another gap and another ranking of the magnetic orders. In our tests, r²SCAN's volumes for metals with moments on uranium ran from 4% too small to 7% too large.", "DFT can miss strong correlation in the 5f bands of uranium, so the real states at the Fermi level may be quite different.", "r²SCAN can give a metal moments that are too large, or that the real one lacks, and can choose the wrong order."], "caution": "The crystal's structure or ground state is in some doubt; see the notes after the results.", "values": {"plasma_frequency_eV": 3.02, "rms_fermi_velocity_1e5_m_per_s": 3.35, "resistivity_times_mean_free_path_1e-16_ohm_m2": 22.9, "lowest_plasma_frequency_eV": 2.77, "highest_plasma_frequency_eV": 3.23, "resistivity_times_mean_free_path_along_best_axis_1e-16_ohm_m2": 18.1, "resistivity_times_mean_free_path_along_worst_axis_1e-16_ohm_m2": 30.0, "spin_polarisation_of_current_percent": -44}, "structure": {"cell": {"a": 8.156, "b": 11.435, "c": 3.963}, "sites": [["Y", "2a", 0, 0, 0], ["U", "2b", 0.5, 0, 0], ["U", "4f", 0.25, 0.25, 0.5], ["P", "4h", 0.2515, 0, 0.5], ["P", "4i", 0, 0.2483, 0]], "relaxed_in": "r²SCAN", "starting_structure": "a calculated one from the Alexandria database"}, "ground_state": {"method": "r²SCAN", "program": "dft", "energy_above_hull_meV_per_atom": 13, "magnetic_order": "ferromagnetic"}, "notes_on_the_results": {"notes": ["The plasma frequency is 3.23 eV along b, 3.03 along c and 2.77 along a, with a root mean square of 3.02.", "The resistivity times λ is 18.1 × 10⁻¹⁶ Ω m² along b, 23.8 along c and 30.0 along a, with a harmonic mean of 22.9.", "The mean plasma frequency is 1.60 eV for the majority spin and 2.56 eV for the minority spin, which add in squares. In these sums the two spins have 0.59 and 0.13 states per eV and atom, with root-mean-square velocities of 1.96 and 6.71 × 10⁵ m/s. With one relaxation time, the current's spin polarisation is 44%, in favour of the minority spin.", "The remaining notes are on the crystal's structure and ground state.", "The ground state's moments on uranium are the spins alone, without the orbital moments that spin–orbit coupling brings. The real moments on uranium, and their order, may be quite different, and in many such metals they vanish."]}, "run_times": {"this_property": ["r²SCAN single point with band energies, 5 runs (8 atoms, 528 k-points, spin-polarised): from 68 s (bands at 320 k-points) to 1.9 min (bands at 480 k-points) on 16 vCPUs (Intel Xeon), summing to 8.0 min.", "BoltzTraP2, band interpolation and Boltzmann transport, 3 runs (8 atoms, 15 bands): from 8 s (480 irreducible k-points) to 12 s (192 irreducible k-points) on 4 vCPUs (AMD EPYC), summing to 29 s.", "Together these used 2.2 vCPU-hours."]}}